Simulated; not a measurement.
{"formula": "Mg3NiO4", "space_group": "Pm-3m", "property": "core-level shift in X-ray photoemission", "of": {"line": "Mg 2p", "reference": "magnesium, in space group 194"}, "method": {"name": "r²SCAN without a U or spin–orbit coupling, with a core electron taken out of one atom in a supercell of 64 atoms, and the valence electrons relaxed (ΔSCF). Our own script subtracts the reference crystal's result", "program": "VASP 6.6.1, with our DFT code and pydefect 0.10.1 for a charged supercell's images", "known_error": "Our only tests on magnets were ten lines of Fe, Co, Ni, NiO, Co₃Sn₂S₂, CuBi₂O₄ and VN (to which r²SCAN gives moments), of which divalent Cu's lay 1.5 eV below the measured one, and the others from 0.7 below to 0.4 above, while in ionic oxides without moments most lines were about 1 eV too high."}, "notes": ["The hole leaves the supercell charged. The screening part includes a correction of +0.62 eV for its periodic images, with the electrons' permittivity of 3.9 that our DFT code gives in PBEsol+U.", "Where Mg is bonded to oxygen or fluorine, as here, its line is less sure than usual. In our tests on oxides, a second code's shifts differed from VASP's by 0.3 to 0.5 eV.", "Counted from the valence band's top, as the known error's measurements of such crystals are too, a shift tells as much of that top as of the atom's charge. Counted from the Fermi level, as most spectra are, the line would lie higher by up to that top's real distance from the conduction band. The top is r²SCAN's, whose error differs between kinds of state, so a small shift between two crystals with unlike tops may be the functional's.", "A positive shift is a higher binding energy than the reference's. The initial-state part is from the level's depth in the ground state, and the screening part is positive where the hole is screened less well than in the reference. Satellites, vibrations and surfaces are left out.", "The level's depth is from the crystal's own cell, and the screening part from two runs of the supercell with the same settings, with the hole and without. There the hole's atom is a species of its own, and the others may have softer PAW files.", "The reference was calculated at its measured structure.", "The remaining notes are on the crystal's structure and ground state.", "In our tests on oxides of divalent Mn or Ni, the gap in r²SCAN with a U was mostly too narrow, by up to 1.8 eV.", "r²SCAN+U can choose the wrong magnetic order, or give one to a crystal that really has none."], "values": {"binding_energy_from_the_valence_band_top_eV": 48.42, "binding_energy_shift_eV": -1.08, "initial_state_part_eV": -3.22, "screening_part_eV": 2.14, "counted_from": "the valence band's top", "reference_counted_from": "the Fermi level"}, "structure": {"cell": {"a": 4.201}, "sites": [["Mg", "3c", 0, 0.5, 0.5], ["Ni", "1a", 0, 0, 0], ["O", "1b", 0.5, 0.5, 0.5], ["O", "3d", 0.5, 0, 0]], "relaxed_in": "r²SCAN+U (U = 2.4 eV on Ni)", "starting_structure": "a calculated one from the Materials Project"}, "ground_state": {"method": "r²SCAN+U", "program": "our DFT code", "energy_above_hull_meV_per_atom": 0, "magnetic_order": "antiferromagnetic"}, "notes_on_the_results": {"notes": ["The spins were started in the crystal's antiferromagnetic order, but without its U. The reference, magnesium, is calculated with no moments allowed, so any shift includes what the moments themselves do."]}, "run_times": {"this_property": ["Our DFT code, PBEsol+U DFPT permittivity and Born charges with their ground state (16 atoms, 5×5×5 k-mesh, 6×6×6 k-mesh for the field's response in a reduced basis, spin-polarised): 62 s on 16 vCPUs (AMD EPYC).", "pydefect, image-charge correction: 1 s on 4 vCPUs (Intel Xeon).", "Its runs, timed or not, include those on its reference."]}}